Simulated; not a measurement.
{"formula": "Fe4O5", "space_group": "Cmcm", "property": "the elastic constants, and the bulk, shear and Young's moduli, in HSE06", "method": {"name": "small strains in HSE06, starting from the crystal as relaxed in HSE06", "program": "dft", "run_in": "HSE06", "in_general": "The crystal is relaxed in HSE06, with D3 dispersion if its ground state is in HSE06+D3 or has layers, chains or molecules, and strained slightly along each independent direction, in its magnetic order. Each cell's atoms are relaxed on a coarse k-mesh, and r²SCAN's change of stress on a fine one corrects for that, except in magnetic, correlated or nearly gapless insulators. The moduli are Hill's means at 0 K. The DFT code relaxes the crystal and each strained cell's atoms, and gives the stresses. Our own scripts combine them and fit the constants.", "caveats": ["Those differ slightly, which adds to the error of any difference between the runs, and can by itself fail a check."]}, "caution": "Some of these results are doubtful; see the notes after them.", "values": {"bulk_modulus_in_HSE06_in_GPa": null, "shear_modulus_in_HSE06_in_GPa": null, "Young's_modulus_in_HSE06_in_GPa": null}, "structure": {"cell": {"a": 2.865, "b": 9.88, "c": 12.58}, "sites": [["Fe", "4a", 0, 0, 0], ["Fe", "4c", 0, 0.4963, 0.25], ["Fe", "8f", 0, 0.2606, 0.6178], ["O", "4c", 0, 0.8374, 0.25], ["O", "8f", 0, 0.0933, 0.1418], ["O", "8f", 0, 0.3559, 0.0465]], "relaxed_in": "HSE06", "starting_structure": "a measured one from the Crystallography Open Database"}, "notes_on_the_results": {"notes": ["There are no reliable elastic constants in HSE06. A strained cell lies 6.5 meV per atom lower than it would if its stress were linear in the strain, so the stresses give no reliable elastic constants. That can happen where a strain lets an open shell's orbitals or spins settle into another state, or where the crystal is near an instability.", "A linear fit to the stresses all the same gives, in GPa, C₁₁ = 268, C₁₂ = 81.0, C₁₃ = 121, C₂₂ = 323, C₂₃ = 136, C₃₃ = 276, C₄₄ = 49.3, C₅₅ = 42.2, C₆₆ = 73.0 (atoms relaxed under strains of about 2%, x along a and y in the plane of a and b, averaged over magnetic domains). Hill's mean of those gives a bulk modulus of 171 GPa and a shear modulus of 64.7 GPa. These numbers may be far off, and don't count as results."]}, "run_times": {"this_calculation": ["r²SCAN relaxation in a fixed cell for the elastic constants, 9 runs (18 atoms, 1,296 k-points, spin-polarised): from 11 min (9 steps) to 73 min (12 steps) on 16 vCPUs, summing to 5.5 h.", "HSE06 relaxation in a fixed cell for the elastic constants, 8 runs (18 atoms, 24 k-points, spin-polarised): from 13 min (8 steps) to 1.8 h (15 steps) on 16 vCPUs, summing to 5.2 h.", "HSE06 relaxation in a fixed cell for the elastic constants (18 atoms, 24 k-points, spin-polarised, 14 steps): 6.5 min on 16 vCPUs (Intel Xeon).", "r²SCAN single point for the elastic constants, 17 runs (18 atoms, spin-polarised): from 12 s (24 k-points) to 26 s (40 k-points) on 4 vCPUs (AMD EPYC), summing to 5.0 min.", "r²SCAN single point for the elastic constants, 9 runs (18 atoms, 1,296 k-points, spin-polarised): 2.8 to 7.3 min each on 16 vCPUs, summing to 37 min.", "HSE06 single point for the elastic constants, 6 runs (18 atoms, 40 k-points, spin-polarised): 3.0 to 6.2 min each on 16 vCPUs (AMD EPYC), summing to 25 min.", "HSE06 single point for the elastic constants, 2 runs (18 atoms, 40 k-points, spin-polarised): 68 to 80 s each on 16 vCPUs.", "Together these used 190 vCPU-hours."]}}